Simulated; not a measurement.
{"formula": "La2Au", "space_group": "C2/m", "property": "optical response and colour of a metal", "method": {"name": "r²SCAN", "program": "dft", "known_error": "In our tests on 21 metals, its reflectance near 633 nm missed the measured one by 4 percentage points in the median, but by 19 to 28 in copper, TiN and AuAl₂, and in an earlier test by 38 in VN."}, "notes": ["The spectrum is that of independent particles, without local fields or spin–orbit coupling. The free electrons' damping isn't calculated, but taken as 0.1 eV. The transitions between bands are smeared by 0.1 eV, and their lifetimes, which would smooth peaks and dips, are left out.", "A reflectance is a flat surface's at normal incidence, and the colour is that of its mirror reflection in daylight. They and ε are means over polarisations. The film is free-standing and has that mean ε, and the sunlight is AM1.5G. The sphere is far smaller than the wavelength, and a value for a range is a mean over photon energy.", "r²SCAN puts the filled d bands of Au too high, so any transitions from them begin too low, in a true metal by some tenths of an eV. r²SCAN misplaces the f levels of La, so the transitions from or to them are unreliable.", "The lowest plasmon is taken as the first energy at which ε₁ rises through zero with an ε₂ under 2, or under 5 if that zero is sharp. The strongest peak of energy loss can lie far higher. Over 8 eV ε₁ often grazes zero, so the plasmon can be many eV wide, and another zero could have counted. Its energy hasn't been tested against measurement."], "caution": "The crystal's structure or ground state is in some doubt; see the notes after the results.", "structure": {"cell": {"a": 12.135, "b": 3.973, "c": 8.974, "beta": 121.94}, "sites": [["La", "4i", 0.076, 0, 0.3528], ["La", "4i", 0.3418, 0, 0.9384], ["Au", "4i", 0.359, 0, 0.3411]], "relaxed_in": "r²SCAN", "starting_structure": "a calculated one from the Alexandria database"}, "values": {"unscreened_plasma_energy_of_free_electrons_eV": 3.11, "least_unscreened_plasma_energy_over_polarisations_eV": 2.83, "polarisation_of_plasmon_and_onset": "in the direction in which the crystal conducts best", "lowest_plasmon_eV": 10.87, "interband_onset_eV": null, "reflectance_percent": {"450 nm": 64, "550 nm": 69, "633 nm": 70, "650 nm": 70}, "permittivity_at_633_nm": {"ε1": -14, "ε2": 20}, "interband_ε2": {"0.5 eV": 96, "0.75 eV": 67, "1 eV": 46, "1.25 eV": 38, "1.5 eV": 33, "2 eV": 19, "3 eV": 5.9, "5 eV": 5.4}, "plasmonic_quality_−ε1/ε2_at_633_nm": 0.72, "colour_CIELAB": {"L*": 87, "a*": -2, "b*": 5, "C*": 5}, "sunlight_absorbed_by_an_opaque_piece_percent": 32, "daylight_through_a_10_nm_film_percent": 26, "width_of_hyperbolic_range_eV": 0.0, "absorption_of_a_small_sphere_in_water_um2_per_um3": {"400 to 700 nm": 23, "700 to 1350 nm": 3.9}, "mean_interband_ε2_from_800_to_2500_nm": 53}, "ground_state": {"method": "r²SCAN", "program": "dft", "energy_above_hull_meV_per_atom": 46, "magnetic_order": "none"}, "notes_on_the_results": {"notes": ["The free electrons' plasma energy is 3.11 eV (3.3 at 9° from a, 3.1 along b and 2.8 nearly perpendicular to the ab plane). The plasmon is given for light polarised in the direction in which the crystal conducts best. With the transitions between bands, the lowest plasmon lies at 10.87 eV, where that polarisation's ε₁ rises through zero and ε₂, with the free electrons' part, is 0.84.", "Up to 8 eV, the mean ε₂ of the transitions between bands has a local peak of 5.5 at 5.7 eV. For light polarised in the direction in which the crystal conducts best, the ε₂ of the transitions between bands is already over 1 at 0.3 eV, the lowest energy that is looked at, so no onset is given. A clear window, in which it stays under 1 just above the plasmon, is looked for only where the plasmon lies under 5 eV.", "At 633 nm, depending on the polarisation, the reflectance runs from 67 to 73%, a contrast of 6 points.", "Between 0.5 and 5 eV, a small sphere of it in water absorbs with its most prominent peak at 4.04 eV, where its cross-section for each volume is 80 μm² per μm³ and ε is −1.8 + 4.3i for the polarisation that absorbs most. The sphere's plasmon needs ε₁ near −3.5 and a small ε₂.", "From 4.36 eV to 5.66 eV, ε₁ is negative for one polarisation and positive for another. But to count as hyperbolic it has to be larger in size than ε₂ in both, and no such range is 0.05 eV wide. Within that stretch it comes nearest at 4.85 eV, where ε is −0.63 + 5.2i nearly perpendicular to the bc plane and 0.58 + 4.8i at 9° from c.", "The remaining notes are on the crystal's structure and ground state.", "The crystal lies 46 meV per atom above another structure of this formula, one from the Materials Project in space group Pnma."]}, "run_times": {"this_property": ["r²SCAN single point with independent-particle optics (6 atoms, 300 k-points, 140 bands, k·p interpolation between the k-points): 4.3 min on 4 vCPUs (Intel Xeon)."]}}